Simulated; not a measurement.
{"formula": "CrO2", "space_group": "P4_2/mnm", "property": "magnetic ground state among collinear orders", "method": {"name": "r²SCAN+U (U = 1 eV on Cr)", "program": "dft", "known_error": "On oxides and halides with a U in our tests, it told rightly whether a magnet has a net moment or is an antiferromagnet in 158 of 184, missed measured ordered moments by 0.3 μB on average, and gave an order to 10 of 11 that really have none. Its competing phases and elements may have used any of our builds. Put on one zero, their energies agreed within 0.13 meV per atom in nine of ten, but about one magnetic run in fifty ended in another state."}, "notes": ["The moments are spins alone, and a site's is that within a sphere whose radius is about 0.4 of its atom's shortest bond.", "The polarisation is averaged over about 0.1 eV."], "caution": "Some of these results are doubtful; see the notes after them.", "values": {"magnetic_order": "ferromagnetic", "kind_of_order_is_decided_in_this_method": true, "net_moment_μB_per_formula_unit": 2.0, "magnetisation_T": 0.82, "site_moments_μB": {"Cr": 1.91, "O": -0.16}, "spin_polarisation_at_fermi_level_percent": 100, "whole_band_gap_of_the_insulating_spin_eV": 2.99, "list_of_orders": [{"order": "parallel spins", "energy_meV_per_magnetic_atom": 0}, {"order": "spins opposed in half of the Cr–Cr pairs at 2.93 Å, 1/4 at 3.44 Å and none at 4.41 Å", "energy_meV_per_magnetic_atom": 85}, {"order": "spins opposed in half of the Cr–Cr pairs at 2.93 Å, 1/4 at 3.44 Å and 1/4 at 4.41 Å", "energy_meV_per_magnetic_atom": 90}, {"order": "spins opposed in none of the Cr–Cr pairs at 2.93 Å, half at 3.44 Å and half at 4.41 Å", "energy_meV_per_magnetic_atom": 106}, {"order": "spins opposed in all of the Cr–Cr pairs at 2.93 Å, half at 3.44 Å and all at 4.41 Å", "energy_meV_per_magnetic_atom": 183}]}, "measured": ["The measured magnetic order is ferromagnetic (quoted by Lewis et al., arXiv:mtrl-th/9608006, 1996).", "The measured net moment is about 2 μB per formula unit, at 10 K, by magnetometry, on a powder (Wang et al., Nano-Micro Letters, 2014).", "A real order can be non-collinear, or repeat over a longer distance than any of the few arrangements that are calculated.", "A measured moment includes the orbital part, which a calculation without spin–orbit coupling leaves out.", "Measured: saturation magnetisation 0.647 T (rutile, 293 K).", "Measured: saturation magnetisation 0.62 T (293 K).", "Measured: saturation moment per atom 0.677 μB (0 K).", "Measured: saturation moment per atom 0.677 μB (extrapolated to 0 K)."], "structure": {"cell": {"a": 4.41, "c": 2.925}, "sites": [["Cr", "2a", 0, 0, 0], ["O", "4f", 0.3025, 0.3025, 0]], "relaxed_in": "r²SCAN+U (U = 1 eV on Cr)", "starting_structure": "a calculated one from the Open Quantum Materials Database"}, "ground_state": {"method": "r²SCAN+U", "program": "dft", "energy_above_hull_meV_per_atom": 0}, "notes_on_the_results": {"notes": ["By their coarse meshes of k-points, the list's energies can be several meV off.", "The crystal's relaxation began in space group Pnnm with 6 atoms in the primitive cell, and ended within 0.03 Å of the higher symmetry of space group P4_2/mnm.", "This is the lowest state found from 16 collinear starts. The list's distances and energies, per Cr, are from rougher runs with fewer k-points, on the structure relaxed from parallel spins. With the two compared states relaxed and with the full k-points, the best other state of short period (spins opposed in all of the pairs at 2.93 Å, half at 3.44 Å and half at 4.41 Å) lies 167 meV per Cr higher. An order that turns over less often, as with two layers up and two down, or unevenly, as with one spin in four, lies closer to parallel spins, at +75 meV per Cr with the full k-points, but isn't counted as the best other state. At least one more order whose period is longer than the shortest in its direction lies closer too, and isn't counted either. The list leaves out further states, from +176 up.", "The electrons with a U may settle in several states, and this is the lowest that a search found in this cell.", "It is a half-metal, with its gap in the minority spin.", "The crystal comes out as a metal with its U, which suits insulators: a U favours moments, and an order of charges or orbitals that would open a gap can be missed."]}}